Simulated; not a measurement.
{"formula": "Ca3MgAg3", "space_group": "C2/m", "property": "plasma frequency and Fermi velocity", "method": {"name": "r²SCAN", "program": "The DFT code and BoltzTraP2 26.3.1", "known_error": "In our tests on 28 metals, its plasma frequencies missed the measured ones by 13% in the median and were mostly too high, most of all in the magnets Fe and FeSn, at 1.7 and 2.6 times the measured."}, "notes": ["BoltzTraP2 interpolated the bands from 11626 irreducible k-points. The sums over the Fermi surface are at 300 K, without spin–orbit coupling. The plasma frequency is Drude's, unscreened. All electrons are taken to have one mean free path λ, which isn't calculated. Correlations that make electrons heavier are left out."], "structure": {"cell": {"a": 11.844, "b": 4.406, "c": 15.095, "beta": 110.25}, "sites": [["Ca", "4i", 0.0124, 0, 0.3755], ["Ca", "4i", 0.1079, 0, 0.9233], ["Ca", "4i", 0.2381, 0, 0.2265], ["Mg", "4i", 0.2655, 0, 0.589], ["Ag", "4i", 0.3776, 0, 0.4526], ["Ag", "4i", 0.3917, 0, 0.9238], ["Ag", "4i", 0.4662, 0, 0.7663]], "relaxed_in": "r²SCAN", "starting_structure": "a calculated one from the Alexandria database"}, "values": {"plasma_frequency_eV": 3.94, "rms_fermi_velocity_1e5_m_per_s": 5.48, "resistivity_times_mean_free_path_1e-16_ohm_m2": 19.0, "lowest_plasma_frequency_eV": 3.55, "highest_plasma_frequency_eV": 4.2, "resistivity_times_mean_free_path_along_best_axis_1e-16_ohm_m2": 17.8, "resistivity_times_mean_free_path_along_worst_axis_1e-16_ohm_m2": 21.8}, "ground_state": {"method": "r²SCAN", "program": "dft", "energy_above_hull_meV_per_atom": 28, "magnetic_order": "none"}, "notes_on_the_results": {"notes": ["The plasma frequency is 4.20 eV at 2° from the normal to the ab plane, 4.05 along b and 3.55 at 2° from a, with a root mean square of 3.94. On their own k-mesh, these sums have 0.52 states per eV and atom at the Fermi level.", "The resistivity times λ is 17.8 × 10⁻¹⁶ Ω m² along b, 17.9 at 7° from the normal to the ab plane and 21.8 at 7° from a, with a harmonic mean of 19.0."]}, "run_times": {"this_property": ["r²SCAN single point with band energies, 28 runs (14 atoms, 144 k-points): from 15 s (bands at 64 k-points) to 1.7 min (bands at 320 k-points) on 16 vCPUs, summing to 25 min.", "BoltzTraP2, band interpolation and Boltzmann transport, 4 runs (14 atoms, 9 bands): from 3 s (64 irreducible k-points) to 8 s (1,178 irreducible k-points) on 4 vCPUs (AMD EPYC), summing to 23 s.", "BoltzTraP2, band interpolation and Boltzmann transport, 2 runs (14 atoms, 9 bands): 34 s (3,749 irreducible k-points) and 7.0 min (11,626 irreducible k-points) on 32 vCPUs (AMD EPYC).", "Together these used 11 vCPU-hours."]}}